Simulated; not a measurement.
{"formula": "LuTaO4", "space_group": "C2/c", "property": "point defect", "of": {"defect": "O vacancy", "site": ["O", "8f", 0.246, 0.4684, 0.2173]}, "method": {"name": "r²SCAN supercell at one k-point, searched from several starting structures in PBEsol, corrected for its size, and set against HSE06's band edges", "program": "VASP 6.6.1, with our DFT code for the band edges and the permittivity, our DFT code for the search for higher spins, and pydefect 0.10.1 for the correction", "known_error": "Seven anion vacancies' levels were 0.6 eV from measured ones on average; formation energies were 0.5 eV off for Schottky and Frenkel pairs, nearly all in halides, and a like calculation of neutral oxygen vacancies was 0.8 eV off."}, "notes": ["Charges from +2 to −2 were calculated, in a supercell of 60 atoms whose images lie 9.7 Å apart. There, at one mean-value k-point, away from Γ, VASP relaxed eleven defect structures with PBEsol, and then, with r²SCAN, the best at each charge that the defect held. A relaxation stops, often at its first step in the second functional, once it is predicted to gain under 4 meV more in the first or 8 meV in the second, and that gain is counted. One that runs out of steps may have up to 50 meV left. The size correction (after Kumagai and Oba) uses a static permittivity of 14 to 29 by axis. Of two sites it is on the one that is lowest at a charge of +2, by 0.16 eV in PBEsol. Its other charges were started only there, and on another site its levels may differ.", "The remaining notes are on the crystal's structure and ground state.", "In a wide-gap oxide of Ti, V, Nb, Ta, Mo or W, the gap in r²SCAN is typically 0 to 15% below the measured edge of absorption, by our tests."], "caution": "Some of these results are doubtful; see the notes after them.", "structure": {"cell": {"a": 6.918, "b": 10.831, "c": 5.025, "beta": 131.04}, "sites": [["Lu", "4e", 0, 0.1314, 0.25], ["Ta", "4e", 0, 0.6033, 0.25], ["O", "8f", 0.1612, 0.2887, 0.6608], ["O", "8f", 0.246, 0.4684, 0.2173]], "relaxed_in": "r²SCAN", "starting_structure": "a calculated one from the Materials Project"}, "values": {"host_band_gap_eV": 5.72, "stable_charges": [2, 1, 0, -1, -2], "transition_levels": [{"charges": "+2/+1", "above_valence_band_eV": 3.53, "below_conduction_band_eV": 2.19}, {"charges": "+1/0", "above_valence_band_eV": 3.83, "below_conduction_band_eV": 1.89}, {"charges": "0/-1", "above_valence_band_eV": 5.09, "below_conduction_band_eV": 0.63}, {"charges": "-1/-2", "above_valence_band_eV": 5.5, "below_conduction_band_eV": 0.22}], "formation_energy_with_fermi_level_at_valence_band_top_eV": {"+2": -5.63, "+1": -2.1, "0": 1.73, "-1": 6.82, "-2": 12.32}, "formation_energy_with_fermi_level_in_mid_gap_eV": 0.09, "growth_for_these_energies": {"favours_the_defect": "most", "chemical_potentials_from_elements_at_0_K_eV": {"O": -4.61}, "in_equilibrium_with": ["elemental Ta", "solid Lu₃TaO₇ (structure by analogy)"]}, "opposite_growth": {"chemical_potentials_from_elements_at_0_K_eV": {"O": -1.1}, "in_equilibrium_with": ["O₂ gas at 1000 K and 1 bar"], "adds_to_formation_energy_eV": 3.51}, "unpaired_electrons": {"+2": 0, "+1": 1, "0": 0, "-1": 1, "-2": null}, "capture_of_a_carrier": {"charge_before": 1, "captures": "hole", "zero_phonon_line_eV": 3.53, "relaxation_energy_eV": null, "mean_phonon_energy_meV": null, "huang_rhys_factor": null, "classical_barrier_to_nonradiative_capture_eV": null, "emission_peak_if_radiative_eV": null, "emission_width_at_300_K_eV": null}}, "ground_state": {"method": "r²SCAN", "program": "our DFT code", "energy_above_hull_meV_per_atom": 0, "magnetic_order": "none"}, "notes_on_the_results": {"notes": ["Aligned by the mean electrostatic potential, HSE06's valence-band top lies 0.74 eV below r²SCAN's, and its conduction-band bottom 0.37 eV above r²SCAN's, whose gap is 4.60 eV with the supercell's settings. These values leave out spin–orbit coupling, which narrows the ground state's gap by 0.05 eV. Unless it is said below, a deep level stays put while those edges move, so its depth changes by that edge's shift.", "At a charge of +2, its 2 nearest Ta (at first 1.94 to 2.33 Å away) move by 0.1 to 0.5 Å outwards, and its nearest Lu (at first 2.29 Å away) moves about 0.15 Å outwards. At a charge of +1, with one unpaired electron and 61% of the atoms' spin on one Ta, its 2 nearest Ta (at first 1.94 to 2.33 Å away) move about 0.1 Å outwards, and its nearest Lu (at first 2.29 Å away) moves about 0.1 Å outwards. At a charge of 0, its 2 nearest Ta (at first 1.94 to 2.33 Å away) move by under 0.05 Å on average, and its nearest Lu (at first 2.29 Å away) moves by under 0.05 Å on average. At a charge of −1, with one unpaired electron and 58% of the atoms' spin on one Ta, its 2 nearest Ta (at first 1.94 to 2.33 Å away) move about 0.1 Å inwards, and its nearest Lu (at first 2.29 Å away) moves about 0.05 Å inwards. At a charge of −2, with two unpaired electrons and 75% of the atoms' spin on two Ta, its 2 nearest Ta (at first 1.94 to 2.33 Å away) move about 0.15 Å inwards, and its nearest Lu (at first 2.29 Å away) moves about 0.05 Å inwards.", "Where a closed shell's last filled and first empty orbitals lay close in energy and were at least partly localised, our DFT code relaxed it in r²SCAN both without spin and as a triplet. For the charge of −2, where they lay 0.51 eV apart, the triplet was then relaxed in VASP too, and there it lies 0.09 eV lower than the closed shell, and so takes its place. So the spin at −2 is unsure in r²SCAN. No state with opposed spins and no net moment was sought.", "At a charge of +1 the defect can capture a hole from the valence-band top, which frees 3.53 eV. The energy that the atoms then give to phonons is too sensitive to the small forces that were left on the initial structure, so it isn't given, and nor is what follows from it. Any error in HSE06's gap passes into these energies. The hole is taken from its band's edge, though by this method it first traps itself in this crystal, by 0.37 eV, which would lower the zero-phonon line by as much.", "That near the conduction-band bottom, and at so high a charge, (−1/−2) may not lie in the gap at all, given the error of the correction for the cell's size.", "O₂ is taken as no richer than at 1000 K and 1 bar, and all else is at 0 K. With the Fermi level less than 2.82 eV above the valence-band top its energy is below zero, so it would form until it had pushed the Fermi level back.", "The level (−1/−2) lies inside r²SCAN's own conduction band, and would leave the gap if it moved with that edge to HSE06's. By this method, the last electron at a charge of −1 and −2 is bound hardly more deeply, if at all, than one that traps itself in the perfect crystal, which gains 0.64 eV with its self-interaction avoided. So it may belong or pass to the host, and those charges may not be stable. Each charge's spin was chosen in PBEsol, unless a triplet was run as above, and at a k-point that splits degenerate levels, so a higher one may be the true one. In such a compound of Ta, HSE06's gap may be too wide as well as too narrow, and the levels' depths err with it. The edges' error also passes into the formation energies of charged states, and of those with a shallow or localised carrier.", "Another form of this crystal is 3 meV per atom lower, so this one may be unstable to a distortion that this supercell can't hold."]}, "run_times": {"this_property": ["Our DFT code, r²SCAN single point (12 atoms, 75 k-points): 8 s on 4 vCPUs (AMD EPYC).", "Our DFT code, HSE06 single point with band energies (12 atoms, 45 k-points, bands at 4 k-points): 45 s on 16 vCPUs (AMD EPYC).", "Our DFT code, r²SCAN single point with band energies (12 atoms, 147 k-points, bands at 4 k-points): 12 s on 4 vCPUs (AMD EPYC).", "Our DFT code, r²SCAN DFPT Γ-point phonons, permittivity and Born charges with their ground state (12 atoms, 75 k-points, further k-points of its own for the field's response): 20 s on 16 vCPUs (AMD EPYC).", "pydefect, finite-size charge corrections, 17 runs: 2 to 4 s each on 4 vCPUs (AMD EPYC), summing to 51 s.", "Our DFT code, r²SCAN relaxation of a supercell's atoms, to compare its spins, 2 runs (59 atoms, 1 k-point): 3.2 min (3 steps) and 9.3 min (spin-polarised, 5 steps) on 4 vCPUs (Intel Xeon).", "Its runs, timed or not, include those on the perfect crystal, and any on an element, but not those behind its hull of competing phases."]}}